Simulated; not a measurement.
{"formula": "Sc8Te", "space_group": "P-62m", "property": "thermal expansion", "method": {"name": "the quasi-harmonic approximation to first order (Grüneisen's relation), by finite displacements in r²SCAN", "program": "The DFT code for the forces and stresses, with our own scripts for the phonons and their sums", "known_error": "In our test of r²SCAN on 24 metals, mostly elements, the mean coefficient near 300 K was typically 10% from the measured one, and nine in ten were within 27%, while along an axis r²SCAN and PBEsol differed by up to 7 × 10⁻⁶/K in seven metals, and by 17 in a layered one."}, "notes": ["The phonons are frozen waves at 2 special wavevectors, in supercells of up to 18 atoms, with the crystal pulled and pushed by up to 0.8%.", "The modes and the stiffness are kept as at 0 K, so above 300 K a real crystal's coefficient usually rises further than these do.", "The full quasi-harmonic approximation, which lets the crystal soften as it swells and here, as a simplification, takes each frequency as a straight line in the strain, is no surer than the first order.", "In our test, a finer set of wavevectors typically moved the Grüneisen parameter of a group of modes by under 0.1, but by up to 0.4, and its mean frequency by up to 6%.", "The listed modes are at the volume of 0 K, and their Grüneisen parameters are for pressure from all sides. A single mode's is less sure than a group's, above all at a low frequency.", "In a metal the axes are much less sure than their mean.", "Left out are defects, melting and other changes of phase, and any anharmonicity beyond the modes' shift with strain.", "In our test the first-order coefficient in plain r²SCAN was 15% too low for Ti, and 11% for Cu.", "A mean coefficient is over the directions, and at one temperature unless a range is named. The bulk moduli are Reuss's bound. Those at 0 and 300 K are the static lattice's at those temperatures' volumes, so they have only the softening that comes from swelling. The modes are grouped by frequency, and their Grüneisen parameters are weighted by heat capacity. Those, the thermal pressures and any compliances are at the volume of 0 K with zero-point motion, and the mean coefficient is the thermal pressure over three times the modulus there.", "The values leave out spin–orbit coupling."], "caution": "Some of these results are doubtful; see the notes after them.", "values": {"mean_linear_expansion_at_300_K_1e-6_per_K": 11.4, "expansion_by_axis_at_300_K_1e-6_per_K": {"a": 9.3, "b": 9.3, "c": 15.7}, "thermal_pressure_by_axis_at_300_K_MPa_per_K": {"a": 1.9, "b": 1.9, "c": 2.4}, "compliances_at_0_K_per_TPa": {"S11 + S12": 7.79, "S13": -2.16, "S33": 9.96}, "mean_linear_expansion_by_temperature_1e-6_per_K": {"100 K": 7.8, "200 K": 10.7, "300 K": 11.4, "400 K": 11.8, "500 K": 11.9, "700 K": 12.2, "1000 K": 12.4, "1300 K": null}, "mean_linear_expansion_from_300_to_1000_K_1e-6_per_K": 12.1, "fully_quasi_harmonic_expansion_at_300_K_1e-6_per_K": 12.0, "electrons_part_of_expansion_1e-6_per_K": 0.2, "mean_gruneisen_parameter_at_300_K": 1.24, "mean_frequency_by_third_of_the_modes_cm-1": {"lowest": 100, "middle": 166, "highest": 224}, "gruneisen_parameter_by_third_of_the_modes": {"lowest": 1.4, "middle": 1.1, "highest": 1.3}, "part_of_mean_expansion_by_third_of_the_modes_1e-6_per_K": {"lowest": 4.2, "middle": 3.4, "highest": 3.6}, "thermal_pressure_at_300_K_MPa_per_K": 2.0, "zero_point_swelling_percent_of_volume": 0.41, "volume_at_300_K_Å3_per_atom": 24.72, "density_at_300_K_g_per_cm3": 3.64, "static_bulk_modulus_GPa": 60, "bulk_modulus_at_0_K_GPa": 59, "bulk_modulus_at_300_K_GPa": 58, "heat_capacity_at_constant_pressure_at_300_K_J_per_K_mol_atoms": 24.6, "specific_heat_at_300_K_J_per_g_K": 0.454, "electrons_part_of_heat_capacity_J_per_K_mol_atoms": 0.7, "calculated_wavevectors": [{"at": "M", "percent_of_zone": 50.0, "modes_as_cm-1_and_gruneisen_parameter": [[63, 0.8], [64, 0.7], [65, 1.8], [89, 0.7], [94, 1.1], [115, 0.6], [116, 1.1], [117, 1.7], [132, 1.1], [134, 1.1], [142, 1.0], [144, 1.2], [152, 1.4], [165, 1.1], [165, 0.8], [175, 1.22], [177, 1.09], [183, 0.96], [188, 1.02], [201, 1.19], [202, 1.04], [211, 0.97], [215, 1.65], [232, 1.37], [241, 1.26], [247, 1.31], [252, 1.16]]}, {"at": "L", "percent_of_zone": 50.0, "modes_as_cm-1_and_gruneisen_parameter": [[75, 3.7], [80, 2.0], [82, 1.7], [97, 1.9], [114, 1.5], [123, 1.2], [123, 1.2], [124, 0.6], [137, 1.2], [138, 1.4], [142, 0.7], [152, 1.3], [174, 1.24], [176, 1.21], [186, 1.25], [194, 1.0], [195, 1.3], [201, 0.96], [212, 1.41], [213, 1.57], [225, 1.41], [225, 1.18], [228, 1.21], [230, 1.25], [233, 1.23], [234, 1.34], [234, 1.25]]}]}, "structure": {"cell": {"a": 8.477, "c": 3.535}, "sites": [["Sc", "2c", "1/3", "2/3", 0], ["Sc", "3f", 0.2801, 0, 0], ["Sc", "3g", 0.6141, 0, 0.5], ["Te", "1b", 0, 0, 0.5]], "relaxed_in": "r²SCAN", "starting_structure": "a guess, made by putting other elements into another crystal's structure, and relaxing or resizing it with learned potentials"}, "ground_state": {"method": "r²SCAN", "program": "dft", "energy_above_hull_meV_per_atom": 12, "magnetic_order": "none"}, "notes_on_the_results": {"notes": ["The wavevectors were chosen by the learned potentials PET-OMAD and PET-MAD, which give 26.5 and 9.4 × 10⁻⁶/K for the mean coefficient at 300 K, on structures that the potentials relaxed and DFT didn't. In our tests such a set typically missed a denser one's mean coefficient by 1%, and one time in ten by 4%, and an axis by three times as much.", "By 1300 K its length along an axis has changed by over 1.7%, beyond which this first-order theory isn't trusted. At face value, and if the crystal stays solid, its mean coefficient is 12.6 × 10⁻⁶/K at 1300 K, which isn't counted as a result.", "No mode at these wavevectors has a negative Grüneisen parameter.", "In DFT the crystal has no imaginary mode at the wavevectors that were calculated for these numbers, near the volume that zero-point motion gives it. The electrons are smeared by 0.25 eV, which can hide an instability that comes from states near the Fermi level. The crystal is stable throughout the zone in the learned potentials PET-OMAD, PET-MAD and PET-OMat, on structures that the potentials relaxed and DFT didn't.", "A separate calculation of its harmonic spectrum, by frozen waves, found no imaginary mode at its own wavevectors."]}, "run_times": {"this_property": ["The learned potential PET-OMAD, relaxation, and quasi-harmonic phonons in supercells (9-atom unit cell): 82 s on 4 vCPUs (Intel Xeon).", "The learned potential PET-MAD, relaxation, and quasi-harmonic phonons in supercells (9-atom unit cell): 2.0 min on 4 vCPUs (Intel Xeon).", "The learned potential PET-OMat, relaxation, and quasi-harmonic phonons in supercells (9-atom unit cell): 76 s on 4 vCPUs (Intel Xeon).", "r²SCAN single point, 14 runs (9 atoms, 300 k-points): 31 to 38 s each on 4 vCPUs (Intel Xeon), summing to 8.1 min.", "r²SCAN single point, 68 runs (18 atoms, 64 k-points): 14 to 55 s each on 16 vCPUs, summing to 33 min.", "Together these used 9.7 vCPU-hours."]}}